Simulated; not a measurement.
{"property": "adsorption energy", "adsorbate": "Cr(acac)3", "adsorbate_name": "tris(acetylacetonato)chromium", "adsorbate_formula": "C15H21CrO6", "surface": "bare Cu(111)", "series": ["Adsorption of compounds of Cr on bare Cu(111), changing the ligands", "Adsorption of the compounds M(acac)3 on bare Cu(111), changing the central atom M", "Adsorption of Cr(acac)3 on the metals, nitrides and oxides that meet in selective deposition, changing the surface"], "definition": "The energy of the slab with one adsorbate, less those of the relaxed clean slab and the free adsorbate, so that a negative one means binding. It has no zero-point, thermal or spin–orbit term.", "method": "Plane-wave PAW DFT, with a dipole correction and Gaussian smearing of 0.2 eV, extrapolated to none. r²SCAN+rVV10 relaxed the slabs at a cutoff of 570 eV with a shifted 2×2 mesh, and their energies are single points with a shifted 3×3 mesh. rev-vdW-DF2 and vdW-DF2 each relaxed the lowest structure and its references again, with no search of its own (so a looser form may be lower in it) and with the slab scaled to its own lattice, at 510 eV (570 for vdW-DF2). The free adsorbate is in a box, at Γ with 0.01 eV of smearing, relaxed from a conformer that the learned potential OrbMol chose. The DFT code's cutoffs are the middle of a smooth edge, and its single points have its search for lower electronic states. Its runs with the adsorbate are spin-polarised, with a free moment.", "slab": "The slab was cut from the bulk crystal, with 4 atomic layers. The lowest 2 are held at the bulk's places. Its pattern was then repeated in a wider cell. Its cell has 108 Cu, and one adsorbate on one side, which is 0.67 per nm².", "search": "The learned potential PET-MAD with D3 and another learned potential proposed poses from 240 starts and 64 further moves. DFT took a few steps in 10 trials, and went on to relax 4. The search was for the whole molecule, and didn't look for its reactions, whose products may lie much lower. Starts were put in contact, so a barrier may lie between the gas and a structure here.", "known_errors": "Against 16 measured energies of NH₃ and small organic molecules on Cu, Ag, Au and Pt, r²SCAN+rVV10 failed our check. It missed them by 0.22 eV on average (31% of their mean), always binding too strongly, and changes between like cases by 0.22 eV (42%). The other methods' errors in the energies were 11% in rev-vdW-DF2, 34% in vdW-DF2 and 55% in RPBE (4 cases). None of those adsorbates had Cr. Against the RPA on its own structures, on Cu, Ru, Mo and TiN, r²SCAN+rVV10 bound molecules more strongly by 0.42 eV on average (44%, in 38 cases), and atoms and radicals by 0.45 eV (12%, in 17). rev-vdW-DF2 did so by 21% and 13%. In 70 random cases, two searches that were at least as thorough as this one differed by over 0.05 eV in five (by up to 1.2 eV, or about 50%), and in a sixth only one of them found a minimum with the molecule whole. So a lower structure is missed in a few per cent or more. In 25 cases, 1.3 to 2 times the area moved the energy by 0.02 eV on average (1%), and 0.19 at most. On ten metallic faces two more held layers moved CO's and O's energies by 0.06 eV on average (2%), and by 0.13 at most.", "doubts": ["Some of these results are doubtful; see the notes after them."], "adsorption_energy_eV": {"r²SCAN+rVV10": -1.22, "rev-vdW-DF2": -0.63, "vdW-DF2": -0.13}, "agreement": "The 3 functionals agree on the sign. They span 1.09 eV, or 89% of r²SCAN+rVV10's value.", "in_r²SCAN+rVV10": {"geometry": {"about": "A bond here is a distance within 0.4 Å of the sum of two covalent radii, or 0.3 Å with H.", "binding": "Its Cr is bonded to 1 Cu of the surface; 1 of its O is bonded to 2 Cu of the surface; 2 of its O are each bonded to 1 Cu of the surface. Within the adsorbate 1 Cr–O bond opened.", "bonds_to_the_surface": {"adsorbate Cr (which had bonds to 6 O) to surface Cu": {"ang": [2.64], "bond_index_ICOBI": [0.24]}, "adsorbate O (which had bonds to 1 C and 1 Cr) to surface Cu": {"ang": [2.07, 2.17, 2.22, 2.3], "bond_index_ICOBI": [0.13, 0.1, 0.09, 0.07]}}, "height_of_its_lowest_O_over_the_outermost_Cu_ang": 1.72, "its_most_changed_bonds_free_and_adsorbed_ang": {"Cr–O": [[1.956, 3.869], [1.955, 2.008], [1.955, 1.986], [1.955, 1.984]], "C–O": [[1.27, 1.303], [1.27, 1.284], [1.271, 1.281], [1.27, 1.274]], "C–C": [[1.399, 1.386], [1.399, 1.412], [1.501, 1.489], [1.501, 1.491]]}, "largest_move_in_the_slab_but_for_H_ang": {"Cu": 0.13}, "shortest_distance_to_its_periodic_images_ang": 2.75}, "parts_of_the_energy_eV": {"straining_the_slab": 0.16, "straining_the_adsorbate": 2.49, "between_its_periodic_images_without_the_slab": -0.05, "joining_the_two_in_those_shapes": -3.82}, "rVV10's_term_within_the_whole_eV": -1.42, "bader_charges_e": {"net_on_the_adsorbate's_atoms": -0.42, "at_its_closest_bonds_before_and_after": {"adsorbate Cr (which had bonds to 6 O)": [1.94, 1.74], "adsorbate O (which had bonds to 1 C and 1 Cr)": [-1.21, -1.22], "surface Cu": [-0.03, -0.19]}}, "dipole_of_the_free_adsorbate_debye": 0.04, "work_function_clean_and_covered_eV": [4.94, 3.22], "d_band_centre_of_the_clean_site_from_the_fermi_level_eV": {"Cu": -2.6}, "moments_muB": {"free_adsorbate": 3.0, "clean_slab": 0.0, "slab_with_the_adsorbate": 3.17, "of_which_on_the_adsorbate_by_hirshfeld": 3.13}, "other_relaxed_structures": [{"binding": "Its O is near enough to the surface's Cu for a long or partial bond.", "closest_bonds": ["adsorbate O (which had bonds to 1 C and 1 Cr) to surface Cu, 2.40 Å"], "energy_from_the_same_zero_eV": -1.13}], "structure": {"about": "In Å, from the slab's nearest atom, with z along the outward normal.", "cell_ang": [[13.081, 0.0, 0.0], [-6.541, 11.329, 0.0], [0.0, 0.0, 30.0]], "adsorbate": ["Cr -2.62 -0.97 2.50", "C -6.37 1.00 3.04", "C -5.04 0.43 3.38", "O -4.28 0.10 2.39", "C -4.67 0.31 4.72", "C -3.44 -0.16 5.18", "C -3.14 -0.14 6.65", "O -2.50 -0.60 4.45", "H -6.24 1.89 2.40", "H -6.95 1.27 3.92", "H -6.93 0.28 2.43", "H -5.39 0.64 5.46", "H -2.25 0.48 6.82", "H -3.96 0.25 7.24", "H -2.89 -1.15 6.98", "C 2.71 0.12 3.35", "C 1.35 0.28 2.74", "O 1.12 -0.39 1.69", "C 0.45 1.22 3.30", "C -0.87 1.42 2.94", "C -1.65 2.57 3.50", "O -1.51 0.66 2.10", "H 2.98 -0.93 3.36", "H 3.43 0.62 2.69", "H 2.78 0.55 4.35", "H 0.84 1.85 4.08", "H -1.10 3.11 4.27", "H -1.88 3.25 2.67", "H -2.61 2.22 3.89", "C 0.42 -3.82 3.31", "C -0.96 -3.28 3.05", "O -1.02 -2.05 2.74", "C -2.07 -4.12 3.18", "C -3.40 -3.69 3.12", "C -4.52 -4.65 3.38", "O -3.76 -2.49 2.85", "H 1.14 -3.31 2.67", "H 0.68 -3.59 4.35", "H 0.47 -4.89 3.16", "H -1.89 -5.17 3.40", "H -4.17 -5.67 3.53", "H -5.21 -4.63 2.54", "H -5.07 -4.31 4.26"], "nearest_atoms_of_the_slab": ["Cu 0.00 0.00 0.00", "Cu 2.23 -1.27 0.04", "Cu -2.16 1.27 0.06", "Cu -4.36 0.00 0.10", "Cu -6.53 1.27 -0.07", "Cu -2.20 -1.32 -0.09", "Cu 2.23 1.32 -0.09", "Cu -4.35 -5.05 -0.05", "Cu -2.16 3.79 -0.04", "Cu -4.34 -2.53 0.00", "Cu 2.20 -3.79 -0.04", "Cu -6.54 -1.27 -0.05", "Cu 4.39 0.01 -0.05", "Cu -6.53 -3.78 -0.04", "Cu -0.01 -2.57 -0.07", "Cu -6.52 3.78 -0.04", "Cu -4.34 2.54 -0.04", "Cu -2.17 -3.82 -0.04", "Cu 0.02 -5.06 -0.04", "Cu 0.04 2.57 -0.07", "Cu -6.53 -6.28 -0.03", "Cu 4.39 2.53 -0.03", "Cu -2.16 -6.31 -0.03", "Cu 1.47 0.00 -2.05", "Cu 2.20 -6.29 -0.03"]}}, "as_the_other_functionals_relaxed_it": {"rev-vdW-DF2": {"lattice_longer_by_percent": 1.3, "binding": "Its Cr is bonded to 1 Cu of the surface; 1 of its O is bonded to 2 Cu of the surface; 1 of its O is bonded to 1 Cu of the surface. Within the adsorbate 1 Cr–O bond opened.", "bond_from_its_Cr_to_Cu_ang": 2.67}, "vdW-DF2": {"lattice_longer_by_percent": 5.4, "binding": "2 of its O are each bonded to 1 Cu of the surface; its Cr is bonded to 1 Cu of the surface. Within the adsorbate 1 Cr–O bond opened.", "bond_from_its_O_to_Cu_ang": 2.11}}, "orbital_levels_from_the_vacuum_eV": {"about": "An empty level within 1.2 eV of the vacuum is left out.", "r²SCAN+rVV10": {"free_adsorbate": {"highest_filled": -4.84, "lowest_empty": -2.29}}}, "notes_on_the_results": {"doubts": ["It counts as whole, but has 1 Cr–O bond stretched by over 18%, and so has gone part of the way to a reaction."]}, "runs_below": "They are those on the slab with its adsorbate, and any that ran out of memory. The references' had like inputs, and are left out with their warnings. The first steps were stopped after six on purpose, which the DFT code can call a failure.", "run_times": ["relaxations with a learned potential, and not DFT (151 atoms): 69 s on one shared H100.", "search for poses with the learned potential PET-MAD-S 1.6.0 and D3 (151 atoms): 2,864 s on 16 vCPUs (AMD EPYC).", "r²SCAN+rVV10 first steps from several poses in the DFT code, 3 runs (151 atoms): 2,014 to 4,456 s each on 16 vCPUs (AMD EPYC, Intel Xeon).", "r²SCAN+rVV10 relaxation, 4 runs (151 atoms): 1,789 to 2,642 s each on 16 vCPUs (AMD EPYC, Intel Xeon).", "r²SCAN+rVV10 single point, 2 runs (151 atoms): 548 to 1,433 s each on 32 vCPUs (AMD EPYC, Intel Xeon).", "rev-vdW-DF2 relaxation (151 atoms): 2,383 s on 16 vCPUs (AMD EPYC).", "rev-vdW-DF2 single point (151 atoms): 352 s on 32 vCPUs (AMD EPYC).", "vdW-DF2 relaxation (151 atoms): 2,022 s on 16 vCPUs (AMD EPYC).", "vdW-DF2 single point (151 atoms): 650 s on 60 vCPUs (AMD EPYC)."]}